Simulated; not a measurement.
{"formula": "Zr4CoP", "space_group": "P4/mcc", "property": "surface energy and work function", "of": {"face": "(1 0 0)", "termination": "half a plane of P, with Zr at 1.08 Å beneath it as cut"}, "method": {"name": "r²SCAN on a slab", "program": "dft", "known_error": "In our r²SCAN tests, work functions were 0.2 eV too low on average and up to 0.7 (37 faces of 16 crystals), and five elements' mean surface energies within 21% of measurement; compounds' are untested."}, "notes": ["The surface stress is rough: in our test on one face of a metal, it went from 0.8 to 1.9 N/m with the mesh and the thickness.", "The cut leaves half of one plane on each side, and a face that ends in a whole plane can have very different values.", "The cut breaks 28.7 Zr–Zr (2.97 to 3.48 Å), 22.9 Zr–P (2.79 Å) and 5.7 P–P (2.73 Å) bonds per nm², for the two new faces together.", "The slab is bare and stoichiometric. A learned potential (PET-OMat) chose its cut and starting positions, from which r²SCAN relaxed it. A reconstruction may have been missed, and no other thickness was tried.", "The remaining notes are on the crystal's structure and ground state.", "r²SCAN puts the magnetic metals Cr, Fe and Co too low in energy beside many of their compounds, so one that has been made can seem unstable, most of all where that element is among its competing phases."], "caution": "Some of these results are doubtful; see the notes after them.", "values": {"surface_energy_J_per_m2": 1.59, "work_function_eV": 3.9, "tensile_surface_stress_averaged_over_directions_N_per_m": -0.1, "outer_atoms_move_out_from_slab_middle_A": {"P": -0.31}}, "structure": {"cell": {"a": 6.387, "c": 5.46}, "sites": [["Zr", "8m", 0.1592, 0.3307, 0], ["Co", "2a", 0, 0, 0.25], ["P", "2c", 0.5, 0.5, 0.25]], "relaxed_in": "r²SCAN", "starting_structure": "a calculated one from the Materials Project", "slab": {"atoms": 24, "thickness_A": 12.8, "surface_cell": {"a": 5.46, "b": 6.39, "gamma": 90.0}}}, "ground_state": {"method": "r²SCAN", "program": "dft", "energy_above_hull_meV_per_atom": 117, "magnetic_order": "ferrimagnetic", "kind_of_order_is_decided_in_this_method": false}, "notes_on_the_results": {"notes": ["Those differ slightly, which adds to the error of any difference between the runs, and can by itself fail a check.", "The slab loses the crystal's weak moments, of up to 0.28 μB, so its energy is counted from the crystal without them. A run can lose moments even where they would lower its energy, so a slab with moments may be lower.", "Another cut of this face gives 1.82 J/m², as the mean of its two sides.", "The remaining notes are on the crystal's structure and ground state.", "The magnetic order is undecided, since the lowest states are too close to rank with confidence. DFT often gives a metal weak moments that the real one lacks, so this one's may not be real."]}, "run_times": {"this_property": ["The learned potential PET-OMat, first guess at the structure, which DFT may not use (12 atoms): 11 s on 4 vCPUs (Intel Xeon).", "The learned potential PET-OMat, screening and relaxations of candidate slabs, 4 runs (at most 96 atoms): from 34 s (1 face) to 2.2 min (13 faces) on 16 vCPUs, summing to 4.6 min.", "r²SCAN relaxation in a fixed cell, 6 runs (spin-polarised, cell with vacuum): from 1.7 min (24 atoms, 42 k-points, 6 steps) to 15 min (48 atoms, 18 k-points, 10 steps) on 16 vCPUs, summing to 38 min.", "r²SCAN single point, 14 runs: from 32 s (12 atoms, 990 k-points) to 6.5 min (36 atoms, 63 k-points, spin-polarised, cell with vacuum) on 16 vCPUs, summing to 28 min.", "r²SCAN relaxation in a fixed cell, with its SCF unconverged (24 atoms, 36 k-points, spin-polarised, cell with vacuum): 5.0 min on 16 vCPUs (AMD EPYC).", "r²SCAN relaxation in a fixed cell (24 atoms, 36 k-points, spin-polarised, cell with vacuum, 6 steps): 28 min on 16 vCPUs (AMD EPYC).", "Together these used 28 vCPU-hours.", "These runs were for 5 cuts of its faces together."]}}